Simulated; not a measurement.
{"formula": "Ag3Bi3ZrSe8", "space_group": "R-3m", "property": "relaxed structure and formation energy", "method": {"name": "r²SCAN+rVV10", "program": "dft"}, "notes": ["A learned potential took the relaxation's first steps, and DFT finished it. No distortion of lower symmetry was looked for, except any that an order of spins or orbitals brings, so the crystal may be unstable against one.", "The values with spin–orbit coupling rest on a further run, with no atom moved. All the others leave it out. In our tests on four compounds of Pb, formation energies lay 0.12 eV per atom below measured enthalpies on average without the coupling, and 0.03 below with it.", "The hull is built from a list of measured and predicted phases of these elements, in the same method. Most of those were relaxed by a learned potential and then loosely by DFT, which in a few left the potential's cell as it was.", "In our tests the cohesive energies of 22 transition metals missed by 0.4 eV per atom on average, and a compound carries its elements' errors in proportion.", "Without spin–orbit coupling, which lowers free atoms of Tl, Pb, Bi and Po, the cohesive energy is too high.", "A label such as Se1 counts that element's sites, in the structure's order.", "Our list of phases has no other structure of this formula, so none was compared.", "r²SCAN+rVV10 puts Cu's and Ag's filled d levels too high, so such a compound's gap is typically 0.6 to 1.1 eV too narrow, and can close.", "With spin–orbit coupling a gap in r²SCAN+rVV10 is usually too narrow, so it needn't be nearer the real one than the gap without."], "caution": "Some of these results are doubtful; see the notes after them.", "structure": {"cell": {"a": 8.234, "c": 19.555}, "sites": [["Ag", "9d", 0.5, 0, 0.5], ["Bi", "9e", 0.5, 0, 0], ["Zr", "3a", 0, 0, 0], ["Se", "6c", 0, 0, 0.2441], ["Se", "18h", 0.156, 0.844, 0.0812]], "relaxed_in": "r²SCAN+rVV10", "before_relaxation": {"source": "a calculated one from the Alexandria database", "space_group": "R-3m", "cell": {"a": 8.313, "c": 19.952}, "sites": [["Ag", "9d", 0.5, 0, 0.5], ["Bi", "9e", 0.5, 0, 0], ["Zr", "3a", 0, 0, 0], ["Se", "6c", 0, 0, 0.2442], ["Se", "18h", 0.1554, 0.8446, 0.0803]]}}, "values": {"formation_energy_eV_per_atom": -0.554, "energy_above_hull_meV_per_atom": 25, "cohesive_energy_eV_per_atom": 3.54, "band_gap_eV": 0.67, "gap_is_direct": false, "least_direct_gap_eV": 1.16, "density_g_per_cm3": 7.26, "volume_Å3_per_atom": 25.52, "magnetic_order": "none", "formation_energy_with_spin_orbit_eV_per_atom": -0.503, "band_gap_with_spin_orbit_eV": 0.37, "least_direct_gap_with_spin_orbit_eV": 0.82, "dimensions_of_bonding": 3, "is_polar": false, "nearest_neighbours_Å": {"Zr–Se": 2.73, "Ag–Se": 2.82, "Bi–Se": 2.93}, "neighbours": {"Ag": "6 Se (2 at 2.82 and 4 at 2.85 Å) [AgSe₆ octahedron, angles 85 to 95°]", "Bi": "6 Se (4 at 2.93 and 2 at 2.95 Å) [BiSe₆ octahedron, angles 83 to 97°]", "Zr": "6 Se at 2.73 Å [ZrSe₆ octahedron]", "Se1": "3 Ag at 2.82 Å and 3 Bi at 2.95 Å", "Se2": "1 Zr at 2.73 Å, 2 Ag at 2.85 Å and 2 Bi at 2.93 Å"}, "lowest_mixture_of_other_formulas": [{"formula": "AgBiSe2", "space_group": "R-3m", "share_of_atoms": 0.8, "formation_energy_eV_per_atom": -0.33, "structure_is_from": "the Materials Project"}, {"formula": "ZrSe2", "space_group": "P-3m1", "share_of_atoms": 0.2, "formation_energy_eV_per_atom": -1.57, "structure_is_from": "the Materials Project"}], "energy_above_that_mixture_meV_per_atom": 25}, "notes_on_the_results": {"notes": ["With a gap as narrow as this crystal's, r²SCAN+rVV10 can put the wrong valley lowest, as it does in Ge.", "Through its 6 Se, Ag shares edges with 4 Ag, 4 Bi and 2 Zr, and corners with 6 Bi. Through its 6 Se, Bi shares edges with 4 Ag, 4 Bi and 2 Zr, and corners with 6 Ag. Through its 6 Se, Zr shares edges with 6 Ag and 6 Bi.", "The formation energy is relative to fcc Ag, rhombohedral Bi, ω-Zr (lower in r²SCAN+rVV10 than its usual form) and trigonal Se.", "No moments survive from a start with parallel spins.", "The band gap is indirect, from the zone-boundary point k = (0, 0.5, 1) to the zone-boundary point k = (0.5, 0, 0.5). The least direct gap lies at the zone-boundary point k = (0, 0.5, 1). Here k is in the reciprocal axes of the conventional cell."], "on_the_method": {"known_error": "On compounds with a large volume per atom in our tests, it missed measured formation enthalpies by 0.06 eV per atom and volumes by 1.7% on average. Its competing phases and elements may have used any of our builds. Put on one zero, their energies agreed within 0.13 meV per atom in nine of ten, but about one magnetic run in fifty ended in another state."}}, "run_times": {"relaxation_and_ground_state": ["The learned potential PET-MAD, first guess at the structure, which DFT may not use (15 atoms): 13 s on 4 vCPUs (AMD EPYC).", "r²SCAN+rVV10 single point, 3 runs (15 atoms): from 9 s (3×3×3 k-mesh) to 21 s (5×5×5 k-mesh) on 4 vCPUs (AMD EPYC), summing to 50 s.", "r²SCAN+rVV10 relaxation (15 atoms, 3×3×3 k-mesh, 6 steps): 19 s on 4 vCPUs (AMD EPYC).", "r²SCAN+rVV10 single point with band energies, 2 runs (15 atoms, 4×4×4 k-mesh): 6 s (bands at 40 k-points) and 11 s (bands at 62 k-points) on 16 vCPUs (AMD EPYC).", "r²SCAN+rVV10+SOC single point with band energies, 2 runs (15 atoms, 3×3×3 k-mesh): 15 s (bands at 8 k-points) and 19 s (with a search for the band edges over many further k-points) on 16 vCPUs (AMD EPYC).", "Together these used 19 vCPU-minutes."]}}